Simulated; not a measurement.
{"formula": "Cu3Zn2Al8", "space_group": "Cmmm", "property": "plasma frequency and Fermi velocity", "method": {"name": "r²SCAN", "program": "The DFT code and BoltzTraP2 26.3.1", "known_error": "In our tests on 28 metals, its plasma frequencies missed the measured ones by 13% in the median and were mostly too high, most of all in the magnets Fe and FeSn, at 1.7 and 2.6 times the measured."}, "notes": ["BoltzTraP2 interpolated the bands from 1177 irreducible k-points. The sums over the Fermi surface are at 300 K, without spin–orbit coupling. The plasma frequency is Drude's, unscreened. All electrons are taken to have one mean free path λ, which isn't calculated. Correlations that make electrons heavier are left out."], "structure": {"cell": {"a": 8.24, "b": 11.956, "c": 4.118}, "sites": [["Cu", "2a", 0, 0, 0], ["Cu", "4h", 0.2469, 0, 0.5], ["Zn", "4i", 0, 0.254, 0], ["Al", "4j", 0, 0.1293, 0.5], ["Al", "4j", 0, 0.3823, 0.5], ["Al", "8p", 0.2457, 0.3767, 0]], "relaxed_in": "r²SCAN", "starting_structure": "a calculated one from the Alexandria database"}, "values": {"plasma_frequency_eV": 5.46, "rms_fermi_velocity_1e5_m_per_s": 8.02, "resistivity_times_mean_free_path_1e-16_ohm_m2": 14.4, "lowest_plasma_frequency_eV": 5.35, "highest_plasma_frequency_eV": 5.53, "resistivity_times_mean_free_path_along_best_axis_1e-16_ohm_m2": 14.0, "resistivity_times_mean_free_path_along_worst_axis_1e-16_ohm_m2": 15.1}, "ground_state": {"method": "r²SCAN", "program": "dft", "energy_above_hull_meV_per_atom": 82, "magnetic_order": "none"}, "notes_on_the_results": {"notes": ["The plasma frequency is 5.53 eV along b, 5.50 along c and 5.35 along a, with a root mean square of 5.46. On their own k-mesh, these sums have 0.28 states per eV and atom at the Fermi level.", "The resistivity times λ is 14.0 × 10⁻¹⁶ Ω m² along c, 14.1 along b and 15.1 along a, with a harmonic mean of 14.4."]}, "run_times": {"this_property": ["r²SCAN single point with band energies, 7 runs (13 atoms, 240 k-points): from 8 s (bands at 74 k-points) to 28 s (bands at 1,177 k-points) on 16 vCPUs, summing to 1.8 min.", "BoltzTraP2, band interpolation and Boltzmann transport, 4 runs (13 atoms, 9 bands): from 13 s (74 irreducible k-points) to 21 s (1,177 irreducible k-points) on 4 vCPUs (AMD EPYC), summing to 62 s.", "Together these used 32 vCPU-minutes."]}}